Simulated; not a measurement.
{"formula": "Sr3CaMnO6", "space_group": "R-3c", "property": "surface energy and band edges", "of": {"face": "(0 1 -1 2)", "termination": "half a plane of SrCa, with O at 0.69 Å beneath it as cut"}, "method": {"name": "r²SCAN+U (U = 1.7 eV on Mn) on a slab, with HSE06 for the band edges that are marked so", "program": "dft", "known_error": "Magnets with a gap are untested, and on ten faces of other crystals ionisation energies were on average 0.8 eV too low in r²SCAN and 0.4 eV off in HSE06, and up to 1.7 and 1.1 too low. No slab in those tests had a U."}, "notes": ["The slab was started in the crystal's magnetic order, and no other was tried at the face.", "The band edges are the crystal's own, and leave out the face's states in the gap.", "The moments are sizes, for each element's outermost atoms, however deep those lie. Each is within a sphere whose radius is about 0.4 of its atom's shortest bond, so a change in that bond at the face changes the value by that alone.", "The cut leaves half of one plane on each side, and a face that ends in a whole plane can have very different values.", "The cut breaks 18.5 Sr–O (2.58 to 2.72 Å) and 9.3 Ca–O (2.31 Å) bonds per nm², for the two new faces together.", "With a U, the d or f electrons at a face may have several states, and no other was sought.", "The slab is bare and stoichiometric. A learned potential (PET-OMat) chose its cut and starting positions, from which r²SCAN+U relaxed it, with its middle held. A reconstruction may have been missed.", "The remaining notes are on the crystal's structure and ground state.", "In our tests on oxides, the gap in r²SCAN with a U missed measured ones by 0.5 eV on average, and was about as often too wide as too narrow.", "r²SCAN+U can choose the wrong magnetic order, or give one to a crystal that really has none."], "caution": "Some of these results are doubtful; see the notes after them.", "structure": {"cell": {"a": 9.634, "c": 11.371}, "sites": [["Sr", "18e", 0.3643, 0, 0.25], ["Ca", "6a", 0, 0, 0.25], ["Mn", "6b", 0, 0, 0], ["O", "36f", 0.0217, 0.1733, 0.3988]], "relaxed_in": "r²SCAN+U (U = 1.7 eV on Mn)", "starting_structure": "a guess, made by putting other elements into another crystal's structure, and relaxing or resizing it with learned potentials", "slab": {"atoms": 110, "thickness_A": 23.5, "surface_cell": {"a": 6.73, "b": 9.63, "gamma": 90.0}}}, "values": {"surface_energy_J_per_m2": 1.5, "ionisation_energy_eV": 2.7, "electron_affinity_eV": -0.24, "ionisation_energy_hse06_eV": 3.28, "electron_affinity_hse06_eV": -0.81, "gap_at_face_eV": 1.94, "empty_surface_states_below_conduction_bottom_eV": 1.0, "tensile_surface_stress_averaged_over_directions_N_per_m": 0.7, "outer_atoms_move_out_from_slab_middle_A": {"Sr": -0.22, "Ca": -0.03}, "moment_within_spheres_of_topmost_atoms_μB": {"Mn": 2.61}, "their_moment_within_spheres_in_the_crystal_μB": {"Mn": 2.67}}, "ground_state": {"method": "r²SCAN+U", "program": "dft", "energy_above_hull_meV_per_atom": 0, "magnetic_order": "antiferromagnetic"}, "notes_on_the_results": {"notes": ["The lowest of the face's empty states lies only 0.76 eV under the vacuum level, and so may reach well outside the face.", "Another cut of this face, which the learned potential puts about as low or lower, wasn't calculated to the end or failed a check."]}, "run_times": {"this_property": ["The learned potential PET-OMat, first guess at the structure, which DFT may not use (22 atoms): 6 s on 4 vCPUs (AMD EPYC).", "The learned potential PET-OMat, screening and relaxations of candidate slabs, 4 runs: from 63 s (at most 96 atoms, 1 face) to 3.4 min (at most 96 atoms, 10 faces) on 16 vCPUs (AMD EPYC), summing to 7.1 min.", "r²SCAN+U relaxation in a fixed cell, 6 runs (spin-polarised, cell with vacuum): from 78 s (66 atoms, 6 k-points, 5 steps) to 4.4 min (110 atoms, 6 k-points, 5 steps) on 16 vCPUs (Intel Xeon), summing to 14 min.", "r²SCAN+U single point, 15 runs (spin-polarised): from 12 s (22 atoms, 54 k-points) to 27 min (66 atoms, 81 k-points, cell with vacuum) on 16 vCPUs (Intel Xeon), summing to 57 min.", "r²SCAN+U single point, 2 runs (22 atoms, spin-polarised): 61 s (36 k-points) and 68 s (45 k-points) on 4 vCPUs (Intel Xeon).", "r²SCAN+U single point with band energies, 3 runs (9 k-points, spin-polarised, cell with vacuum): from 4.2 min (66 atoms, bands at 20 k-points) to 5.8 min (110 atoms, bands at 17 k-points) on 16 vCPUs (Intel Xeon), summing to 15 min.", "r²SCAN+U single point with band energies (22 atoms, 3×3×3 k-mesh, bands at 1 k-point, spin-polarised): 28 s on 4 vCPUs (Intel Xeon).", "HSE06 single point with band energies (22 atoms, 3×3×3 k-mesh, bands at 5 k-points, spin-polarised): 57 s on 16 vCPUs (AMD EPYC).", "HSE06 single point, 3 runs (4 k-points, spin-polarised, cell with vacuum): from 2.6 min to 4.0 min (both of those: 66 atoms) on 16 vCPUs (Intel Xeon), summing to 9.5 min.", "Together these used 28 vCPU-hours.", "These runs were for 5 cuts of its faces together."]}}